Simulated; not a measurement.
{"formula": "C18H14F4I2N4", "space_group": "C2/m", "property": "relaxed structure and formation energy", "method": {"name": "r²SCAN+rVV10", "program": "dft", "known_error": "On molecular and organic crystals with hydrogen in our tests, none with a Hubbard U, it put 14 formation energies 0.1 eV per atom below their measured enthalpies, and made volumes 5% too small, on average. Its competing phases and elements may have used any of our builds. Put on one zero, their energies agreed within 0.13 meV per atom in nine of ten, but about one magnetic run in fifty ended in another state."}, "notes": ["The values with spin–orbit coupling rest on a further run, with no atom moved. All the others leave it out.", "The hull is built from a list of measured and predicted phases of these elements, in the same method. Most of those were relaxed by a learned potential and then loosely by DFT, which in a few left the potential's cell as it was.", "The formation energy leaves out zero-point energy, which matters with so much hydrogen.", "The cohesive energy is relative to free atoms, and not to free molecules.", "An organic compound can lie far above the hull and still keep, since its bonds change only over high barriers.", "The groups are judged by their atoms' distances, and leave out bonds to metals.", "A label such as C1 counts that element's sites, in the structure's order.", "The formation energy is relative to graphite, H₂ molecules, N₂ molecules, solid I₂ and F₂ molecules.", "Our list of phases has no other structure of this formula, so none was compared.", "In a crystal of molecules, the gap in r²SCAN+rVV10 was typically 35 to 45% narrower than by G₀W₀ in our tests."], "structure": {"cell": {"a": 14.158, "b": 15.299, "c": 4.212, "beta": 101.19}, "sites": [["C", "4g", 0, 0.0927, 0], ["C", "4i", 0.2978, 0, 0.3255], ["C", "4i", 0.4553, 0, 0.0709], ["C", "8j", 0.0665, 0.0453, 0.8672], ["C", "8j", 0.1602, 0.422, 0.7435], ["C", "8j", 0.2015, 0.3368, 0.6674], ["H", "4i", 0.2341, 0, 0.4318], ["H", "8j", 0.1682, 0.3177, 0.4205], ["H", "8j", 0.186, 0.2852, 0.8279], ["H", "8j", 0.2789, 0.3418, 0.6788], ["N", "8j", 0.0808, 0.4221, 0.8725], ["I", "4g", 0, 0.229, 0], ["F", "8j", 0.1321, 0.0867, 0.7319]], "relaxed_in": "r²SCAN+rVV10", "before_relaxation": {"source": "a measured one from the Crystallography Open Database", "space_group": "C2/m", "cell": {"a": 13.985, "b": 15.55, "c": 4.603, "beta": 101.77}, "sites": [["C", "4g", 0, 0.0912, 0], ["C", "4i", 0.3069, 0, 0.3458], ["C", "4i", 0.4568, 0, 0.0742], ["C", "8j", 0.0628, 0.0442, 0.8646], ["C", "8j", 0.1542, 0.4239, 0.7281], ["C", "8j", 0.1947, 0.3387, 0.6577], ["H", "4i", 0.255, 0, 0.4442], ["H", "8j", 0.1447, 0.3065, 0.5291], ["H", "8j", 0.2169, 0.3071, 0.8382], ["H", "8j", 0.2485, 0.3479, 0.5608], ["N", "8j", 0.0776, 0.4232, 0.8653], ["I", "4g", 0, 0.2252, 0], ["F", "8j", 0.1257, 0.0851, 0.7263]]}}, "values": {"formation_energy_eV_per_atom": -0.189, "energy_above_hull_meV_per_atom": 336, "cohesive_energy_eV_per_atom": 4.88, "band_gap_eV": 2.76, "gap_is_direct": false, "least_direct_gap_eV": 2.87, "density_g_per_cm3": 2.29, "volume_Å3_per_atom": 10.65, "magnetic_order": "none", "formation_energy_with_spin_orbit_eV_per_atom": -0.188, "band_gap_with_spin_orbit_eV": 2.67, "least_direct_gap_with_spin_orbit_eV": 2.78, "covalent_groups_of_non_metals_per_formula_unit": {"C6F4I2": 1, "C12H14N4": 1}, "dimensions_of_bonding": 0, "is_polar": false, "nearest_neighbours_Å": {"C–H": 1.08, "C–F": 1.34, "C–N": 1.34, "C–C": 1.39, "C–I": 2.08}, "neighbours": {"C1": "2 C at 1.39 Å (117° apart) and 1 I at 2.08 Å", "C2": "1 H at 1.08 Å and 2 C at 1.39 Å (C–C–C 118°)", "C3": "2 N at 1.34 Å (126° apart) and 1 C at 1.50 Å", "C4": "1 F at 1.34 Å and 2 C at 1.39 Å", "C5": "1 N at 1.34 Å and 2 C at 1.39 and 1.49 Å", "C6": "3 H at 1.09 Å and 1 C at 1.49 Å", "H1, H2, H3 and H4": "1 C at 1.08 to 1.09 Å", "N": "2 C at 1.34 Å (117° apart)", "I": "1 C at 2.08 Å", "F": "1 C at 1.34 Å"}, "lowest_mixture_of_other_formulas": [{"formula": "C", "share_of_atoms": 0.429}, {"formula": "NH4HF2", "space_group": "Pmna", "share_of_atoms": 0.381, "formation_energy_eV_per_atom": -1.183, "structure_is_from": "the Materials Project"}, {"formula": "NH4I3", "space_group": "Pnma", "share_of_atoms": 0.095, "formation_energy_eV_per_atom": -0.387, "structure_is_from": "the Materials Project"}, {"formula": "NH4I", "space_group": "P4/nmm", "share_of_atoms": 0.071, "formation_energy_eV_per_atom": -0.499, "structure_is_from": "the Materials Project"}, {"formula": "N2", "space_group": "P4_2/mnm", "share_of_atoms": 0.024, "formation_energy_eV_per_atom": -0.047, "structure_is_from": "the Materials Project"}], "energy_above_that_mixture_meV_per_atom": 336}, "measured": ["Measured at an unlisted temperature: a = 13.985 Å, b = 15.550 Å, c = 4.603 Å and β = 101.77° (Ji et al., Crystal Growth & Design, 2011; COD 4501003). The relaxed volume is 8.7% smaller. In the measured cell, the relaxed fractional coordinates put every atom but H within 0.15 Å of its measured place, and every H within 0.68 Å. A measured place of H is often rough, above all where it was found with X-rays, which hardly see H and put it too near the atom that it is bonded to.", "Measured: volume 11.67 Å³/atom (296 K, diffraction)."], "notes_on_the_results": {"notes": ["DFT reaches this structure both by itself and after a learned potential has taken the relaxation's first steps. No distortion of lower symmetry was looked for, except any that an order of spins or orbitals brings, so the crystal may be unstable against one.", "Its volume ends 9% smaller and its cell's c ends 8% shorter than in the measured structure from which it began. The calculation leaves out thermal and zero-point expansion.", "The strongest bonds, judged by their lengths, form separate C₁₂H₁₄N₄ and C₆I₂F₄ groups, and the shortest contact between those is H–H at 2.35 Å. That joins two of one kind of part, and not parts of different kinds. Between atoms other than H it is N–I at 3.25 Å.", "No moments survive from a start with parallel spins.", "The band gap is indirect, from the zone-boundary point k = (0, 1, 0) to the zone-boundary point k = (0, 0, 0.5). The least direct gap lies at Γ. Here k is in the reciprocal axes of the conventional cell."]}, "run_times": {"relaxation_and_ground_state": ["The learned potential PET-MAD, first guess at the structure, which DFT may not use (42 atoms): 21 s on 4 vCPUs (AMD EPYC).", "r²SCAN+rVV10 single point, 2 runs (42 atoms, 24 k-points, spin-polarised): 10 to 11 s each on 16 vCPUs (AMD EPYC).", "r²SCAN+rVV10 single point (42 atoms, 16 k-points): 19 s on 4 vCPUs (Intel Xeon).", "r²SCAN+rVV10 relaxation, 5 runs (42 atoms): from 13 s (16 k-points, 14 steps) to 36 s (24 k-points, 20 steps) on 16 vCPUs, summing to 1.8 min.", "r²SCAN+rVV10 single point with band energies, 2 runs (42 atoms, 24 k-points): 20 s (bands at 38 k-points) and 48 s (bands at 73 k-points) on 16 vCPUs (Intel Xeon).", "r²SCAN+rVV10+SOC single point with band energies (42 atoms, 16 k-points, bands at 11 k-points): 13 s on 16 vCPUs (AMD EPYC).", "Together these used 59 vCPU-minutes."]}}